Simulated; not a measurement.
{"series": "Crystals in F-43m with 1+1 Li, 1 Pt and 1 X in the primitive cell (further candidates)", "what_changes": "the element X, and at times its site or the structure's type", "about": "These values are gathered from the members' own records, and the series may have further members that aren't given here. A pair of members is compared in the methods that have both. The methods disagree on it if two put it in opposite orders, each by more than any stated margin, and it's otherwise too close to tell if one is within that margin. Signs are counted likewise. A percentage is null where the mean size is within the margin. Agreement between methods doesn't show that they're right.", "quantities": [{"quantity": "the mean ρλ at 295 K, in 1e-16 Ω m²", "methods_and_checks": ["Plane-wave PAW DFT, on perfect crystals, each at its functional's own 0 K lattice."], "members": [{"member": "Li2PtGa (space group F-43m)", "r²SCAN": 8.62, "PBEsol": 8.53, "RPBE": 9.02, "r²SCAN with spin–orbit coupling": 8.95, "LAK": 8.59, "TASK": 8.71, "HSE06": 8.5}, {"member": "Li2PtIn (space group F-43m)", "r²SCAN": 9.46, "PBEsol": 9.31, "RPBE": 9.91, "r²SCAN with spin–orbit coupling": 9.71, "LAK": 9.44, "TASK": 9.61, "HSE06": 9.31}], "agreement": {"margin": 0.05, "all methods": {"on_each_member's_sign": {"agree": 2, "disagree": 0}, "on_each_pair's_order": {"agree": 1, "disagree": 0}}, "PBEsol against r²SCAN": {"on_each_member's_sign": {"agree": 2, "disagree": 0}, "on_each_pair's_order": {"agree": 1, "disagree": 0}, "mean_difference": -0.12, "mean_absolute_difference_as_percent_of_the_mean_size": 1.3, "mean_absolute_difference_in_changes_between_members_as_percent_of_their_mean_size": 7.1}, "RPBE against r²SCAN": {"on_each_member's_sign": {"agree": 2, "disagree": 0}, "on_each_pair's_order": {"agree": 1, "disagree": 0}, "mean_difference": 0.425, "mean_absolute_difference_as_percent_of_the_mean_size": 4.7, "mean_absolute_difference_in_changes_between_members_as_percent_of_their_mean_size": 6.0}, "r²SCAN with spin–orbit coupling against r²SCAN": {"on_each_member's_sign": {"agree": 2, "disagree": 0}, "on_each_pair's_order": {"agree": 1, "disagree": 0}, "mean_difference": 0.29, "mean_absolute_difference_as_percent_of_the_mean_size": 3.2, "mean_absolute_difference_in_changes_between_members_as_percent_of_their_mean_size": 9.5}, "LAK against r²SCAN": {"on_each_member's_sign": {"agree": 2, "disagree": 0}, "on_each_pair's_order": {"agree": 1, "disagree": 0}, "mean_difference": -0.025, "mean_absolute_difference_as_percent_of_the_mean_size": 0.3, "mean_absolute_difference_in_changes_between_members_as_percent_of_their_mean_size": 1.2}, "TASK against r²SCAN": {"on_each_member's_sign": {"agree": 2, "disagree": 0}, "on_each_pair's_order": {"agree": 1, "disagree": 0}, "mean_difference": 0.12, "mean_absolute_difference_as_percent_of_the_mean_size": 1.3, "mean_absolute_difference_in_changes_between_members_as_percent_of_their_mean_size": 7.1}, "HSE06 against r²SCAN": {"on_each_member's_sign": {"agree": 2, "disagree": 0}, "on_each_pair's_order": {"agree": 1, "disagree": 0}, "mean_difference": -0.135, "mean_absolute_difference_as_percent_of_the_mean_size": 1.5, "mean_absolute_difference_in_changes_between_members_as_percent_of_their_mean_size": 3.6}}}, {"quantity": "the bulk's mean phonon-limited resistivity at 295 K, in µΩ cm", "methods_and_checks": ["Plane-wave PAW DFT, on perfect crystals, each at its functional's own 0 K lattice. The linearised Boltzmann equation was solved with harmonic phonons and their couplings from density-functional perturbation theory. It leaves out thermal expansion, anharmonicity, defects, and scattering by other electrons or by spins. A mean resistivity is that of the mean conductivity. A mean free path is the Fermi surface's ρλ over the resistivity, unless it's weighted by the current. This method missed its lab check. At room temperature the main method differed from the measured phonon-limited resistivities of 10 compounds by a factor of 1.6 on average (7 too low). Studies of one compound can differ by 70%. It differed from 16 less certain values, most of which include defects' resistance, by a factor of 1.9 on average (15 too low)."], "members": [{"member": "Li2PtGa (space group F-43m)", "r²SCAN": 8.53, "PBEsol": 8.26, "RPBE": 9.73, "r²SCAN with spin–orbit coupling": 9.02}, {"member": "Li2PtIn (space group F-43m)", "r²SCAN": 8.81, "PBEsol": 8.67, "RPBE": 10.5, "r²SCAN with spin–orbit coupling": 9.42}], "agreement": {"margin": 0.05, "all methods": {"on_each_member's_sign": {"agree": 2, "disagree": 0}, "on_each_pair's_order": {"agree": 1, "disagree": 0}}, "PBEsol against r²SCAN": {"on_each_member's_sign": {"agree": 2, "disagree": 0}, "on_each_pair's_order": {"agree": 1, "disagree": 0}, "mean_difference": -0.205, "mean_absolute_difference_as_percent_of_the_mean_size": 2.4, "mean_absolute_difference_in_changes_between_members_as_percent_of_their_mean_size": 46.4}, "RPBE against r²SCAN": {"on_each_member's_sign": {"agree": 2, "disagree": 0}, "on_each_pair's_order": {"agree": 1, "disagree": 0}, "mean_difference": 1.45, "mean_absolute_difference_as_percent_of_the_mean_size": 16.7, "mean_absolute_difference_in_changes_between_members_as_percent_of_their_mean_size": 175.0}, "r²SCAN with spin–orbit coupling against r²SCAN": {"on_each_member's_sign": {"agree": 2, "disagree": 0}, "on_each_pair's_order": {"agree": 1, "disagree": 0}, "mean_difference": 0.55, "mean_absolute_difference_as_percent_of_the_mean_size": 6.3, "mean_absolute_difference_in_changes_between_members_as_percent_of_their_mean_size": 42.9}}}, {"quantity": "the mean resistivity of a 10 nm square line with diffuse walls at 295 K, in µΩ cm", "methods_and_checks": ["Plane-wave PAW DFT, on perfect crystals, each at its functional's own 0 K lattice. Each film or square line is a flawless single crystal at 295 K, with the bulk's bands, and with walls that are assumed to scatter every electron diffusely. Grain boundaries, liners, surface states and confinement are left out, so the narrowest widths only show that model's limit. It's solved in the relaxation-time approximation, in which each state takes the transport time of the nearest patch of the Fermi surface in the bulk's full Boltzmann solution for scattering by phonons. A mean is over 192 evenly spread orientations, as for long grains in series. This model passed its lab check on elemental metals' films. With diffuse faces the main method differed from 16 measured rises in resistivity of thin single-crystal films, of 6 elemental metals and nearly all from one laboratory, by 39% on average (12 too low), where our limit for passing is 50%, and gave about half of the one magnet's. It differed from 12 less certain values by a factor of 1.5 on average. An earlier study of this model missed a stricter limit on more films. Lines are unchecked. No compound has a firm check."], "members": [{"member": "Li2PtGa (space group F-43m)", "r²SCAN": 16.8, "PBEsol": 16.4, "RPBE": 18.3, "r²SCAN with spin–orbit coupling": 17.5}, {"member": "Li2PtIn (space group F-43m)", "r²SCAN": 17.8, "PBEsol": 17.6, "RPBE": 19.9, "r²SCAN with spin–orbit coupling": 18.6}], "agreement": {"margin": 0.2, "all methods": {"on_each_member's_sign": {"agree": 2, "disagree": 0}, "on_each_pair's_order": {"agree": 1, "disagree": 0}}, "PBEsol against r²SCAN": {"on_each_member's_sign": {"agree": 2, "disagree": 0}, "on_each_pair's_order": {"agree": 1, "disagree": 0}, "mean_difference": -0.3, "mean_absolute_difference_as_percent_of_the_mean_size": 1.7, "mean_absolute_difference_in_changes_between_members_as_percent_of_their_mean_size": 20.0}, "RPBE against r²SCAN": {"on_each_member's_sign": {"agree": 2, "disagree": 0}, "on_each_pair's_order": {"agree": 1, "disagree": 0}, "mean_difference": 1.8, "mean_absolute_difference_as_percent_of_the_mean_size": 10.4, "mean_absolute_difference_in_changes_between_members_as_percent_of_their_mean_size": 60.0}, "r²SCAN with spin–orbit coupling against r²SCAN": {"on_each_member's_sign": {"agree": 2, "disagree": 0}, "on_each_pair's_order": {"agree": 1, "disagree": 0}, "mean_difference": 0.75, "mean_absolute_difference_as_percent_of_the_mean_size": 4.3, "mean_absolute_difference_in_changes_between_members_as_percent_of_their_mean_size": 10.0}}}]}